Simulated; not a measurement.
{"formula": "Hf6IrBi2", "space_group": "P-62m", "property": "orbital make-up of the electronic states", "method": {"name": "r²SCAN, with Löwdin's projections of the states", "program": "our DFT code", "known_error": "In our tests on 61 crystals, our DFT code and VASP agreed within 0.05 eV on a centre and 1 point on a share nine times in ten, but another choice of orbitals often changes a share by 10 to 60% of itself, and typically moves a centre by 0.1 eV, or by 0.3 for an early metal's d and 0.7 for a metal's p."}, "notes": ["Our DFT code projects the states on free atoms' orbitals, made orthogonal by Löwdin's method, and our own script averages over energy, so counts and shares are approximate.", "A shell's centre is the mean energy of the middle 80% of its filled states, over all its element's atoms, and its marks are the means around their 10% and 90% points. Its count includes its share of the bonds, so a formally empty shell has one too.", "Energies are from the Fermi level, and states are counted down to −12 eV, or −17 for Hf 5d, Bi 6s and Bi 6p. A shell may have gaps between its marks, so its centre is a mean and needn't be a level. Weight in a distant band can pull a mark far out, and the centre too.", "Densities of states are of both spins, and are converged to about 5%, except beside narrow peaks and in dips. Those at the Fermi level are averaged over about 0.1 eV, so beside a steep edge they take in its tail.", "The rest of the states lies in shells that aren't named, such as most elements' outer s, or in no orbital, as between the atoms. Most metals' empty p shells aren't projected on, so their neighbours' counts and shares take in part of that weight.", "These states are calculated without spin–orbit coupling, which would split Bi 6p, Hf 5d and Ir 5d."], "values": {"filled_shells": {"Hf 5d": {"electrons_per_atom": 3.1, "centre_eV": -2.07, "lower_mark_eV": -5.2, "upper_mark_eV": -0.4}, "Ir 5d": {"electrons_per_atom": 7.8, "centre_eV": -3.62, "lower_mark_eV": -4.6, "upper_mark_eV": -1.9}, "Bi 6s": {"electrons_per_atom": 1.5, "centre_eV": -12.1, "lower_mark_eV": -12.8, "upper_mark_eV": -9.2}, "Bi 6p": {"electrons_per_atom": 3.6, "centre_eV": -3.91, "lower_mark_eV": -5.8, "upper_mark_eV": -1.6}}, "states_at_the_fermi_level_per_eV_per_atom": 0.5, "mean_states_per_eV_per_atom_in_ranges_from_the_fermi_level": {"−1.5 to 0 eV": 0.86, "−0.3 to 0 eV": 0.54, "0 to 0.3 eV": 0.51, "0 to 1.5 eV": 0.66}, "shares_at_the_fermi_level_percent": {"Hf 5d": 83, "Ir 5d": 7, "Bi 6p": 2, "the rest": 8}, "states_at_the_fermi_level_per_eV_per_atom_of_its_element": {"Hf 5d": 0.63, "Ir 5d": 0.31, "Bi 6s": 0.005, "Bi 6p": 0.043}}, "structure": {"cell": {"a": 7.893, "c": 3.648}, "sites": [["Hf", "3f", 0.3936, 0, 0], ["Hf", "3g", 0.7546, 0, 0.5], ["Ir", "1a", 0, 0, 0], ["Bi", "2d", "1/3", "2/3", 0.5]], "relaxed_in": "r²SCAN", "starting_structure": "a calculated one from the Open Quantum Materials Database"}, "ground_state": {"method": "r²SCAN", "program": "our DFT code", "energy_above_hull_meV_per_atom": 0, "magnetic_order": "none"}, "notes_on_the_results": {"notes": ["Within 1.5 eV of the Fermi level the density of states, per eV and atom and averaged over about 0.1 eV, is highest (1.26) at −0.55 eV. It stays above half of that from −1.68 to −0.28 eV, which reaches beyond those 1.5 eV. Within 1.5 eV of the Fermi level it is lowest (0.48) at +0.85 eV."]}, "run_times": {"this_property": ["Our DFT code, r²SCAN single point with density of states (9 atoms, 250 k-points, 1,800-point k-mesh for the density of states): 38 s on 16 vCPUs (AMD EPYC)."]}}